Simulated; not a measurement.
{"formula": "La2TiPt4Ga3", "space_group": "P-4m2", "property": "relaxed structure and formation energy", "method": {"name": "r²SCAN", "program": "our DFT code", "known_error": "On alloys and other crystals with few anions or none in our tests, it missed measured formation enthalpies by 0.05 eV per atom and volumes by 1.5% on average. Its competing phases and elements may have used any of our builds. Put on one zero, their energies agreed within 0.13 meV per atom in nine of ten, but about one magnetic run in fifty ended in another state."}, "notes": ["A learned potential took the relaxation's first steps, and DFT finished it. No distortion of lower symmetry was looked for, except any that an order of spins or orbitals brings, so the crystal may be unstable against one.", "The values with spin–orbit coupling rest on a further run, with no atom moved and the spins started along c. All the others leave it out. In our tests on six compounds, our DFT code and VASP differed by 0.01 eV per atom on average in the coupling's effect on the formation energy.", "The hull is built from a list of measured and predicted phases of these elements, in the same method. Most of those were relaxed by a learned potential and then loosely by DFT, which in a few left the potential's cell as it was.", "In our tests the cohesive energies of 22 transition metals missed by 0.4 eV per atom on average, and a compound carries its elements' errors in proportion.", "The states at the Fermi level are averaged over about 0.1 eV.", "A label such as Pt1 counts that element's sites, in the structure's order.", "Our list of phases has no other structure of this formula, so none was compared.", "r²SCAN can give a metal moments that are too large, or that the real one lacks, and can choose the wrong order."], "caution": "Some of these results are doubtful; see the notes after them.", "values": {"formation_energy_eV_per_atom": -1.052, "energy_above_hull_meV_per_atom": 33, "cohesive_energy_eV_per_atom": 5.43, "band_gap_eV": 0.0, "states_at_fermi_level_per_eV_per_atom": 0.68, "unenhanced_sommerfeld_coefficient_mJ_per_K2_per_mol_of_atoms": 1.59, "density_g_per_cm3": 11.1, "volume_Å3_per_atom": 19.67, "magnetic_order": "antiferromagnetic", "kind_of_order_is_decided_in_this_method": false, "net_moment_μB_per_formula_unit": 0.0, "formation_energy_with_spin_orbit_eV_per_atom": -1.041, "band_gap_with_spin_orbit_eV": 0.0, "states_at_fermi_level_with_spin_orbit_per_eV_per_atom": 0.72, "dimensions_of_bonding": 3, "is_polar": false, "nearest_neighbours_Å": {"Pt–Ga": 2.51, "Ti–Pt": 2.6, "La–Pt": 3.29}, "neighbours": {"La": "8 Pt (4 at 3.29 and 4 at 3.38 Å), 6 Ga (4 at 3.30 and 2 at 3.45 Å) and 2 Ti at 3.45 Å", "Ti": "4 Pt at 2.60 Å, 4 Ga at 3.04 Å and 4 La at 3.45 Å [distorted cuboctahedron]", "Pt1 and Pt2": "4 Ga at 2.54 Å, 4 Pt at 3.04 Å and 4 La at 3.38 Å [distorted cuboctahedron]", "Pt3": "3 Ga (1 at 2.51 and 2 at 2.60 Å), 2 Ti at 2.60 Å and 4 La at 3.29 Å", "Ga1": "4 Pt at 2.60 Å, 4 Ti at 3.04 Å and 4 La at 3.45 Å [distorted cuboctahedron]", "Ga2": "5 Pt (1 at 2.51 and 4 at 2.54 Å) and 4 La at 3.30 Å"}, "lowest_mixture_of_other_formulas": [{"formula": "La3Pt4Ga4", "space_group": "Immm", "share_of_atoms": 0.55, "formation_energy_eV_per_atom": -1.119, "structure_is_by_analogy": true}, {"formula": "LaPt2Ga2", "space_group": "P4/nmm", "share_of_atoms": 0.25, "formation_energy_eV_per_atom": -1.074, "structure_is_by_analogy": true}, {"formula": "TiPt", "space_group": "P2_1/m", "share_of_atoms": 0.2, "formation_energy_eV_per_atom": -1.005, "structure_is_by_analogy": true}], "energy_above_that_mixture_meV_per_atom": 33}, "structure": {"cell": {"a": 4.305, "c": 10.611}, "sites": [["La", "2g", 0, 0.5, 0.2545], ["Ti", "1a", 0, 0, 0], ["Pt", "1c", 0.5, 0.5, 0.5], ["Pt", "1d", 0, 0, 0.5], ["Pt", "2g", 0, 0.5, 0.8633], ["Ga", "1b", 0.5, 0.5, 0], ["Ga", "2g", 0, 0.5, 0.6266]], "relaxed_in": "r²SCAN", "before_relaxation": {"source": "a calculated one from the Alexandria database", "space_group": "P-4m2", "cell": {"a": 4.259, "c": 10.962}, "sites": [["La", "2g", 0, 0.5, 0.2537], ["Ti", "1a", 0, 0, 0], ["Pt", "1c", 0.5, 0.5, 0.5], ["Pt", "1d", 0, 0, 0.5], ["Pt", "2g", 0, 0.5, 0.8614], ["Ga", "1b", 0.5, 0.5, 0], ["Ga", "2g", 0, 0.5, 0.6297]]}}, "notes_on_the_results": {"notes": ["The formation energy is relative to double hcp La, ω-Ti (lower in r²SCAN than its usual form), fcc Pt and α-Ga.", "The magnetic order is undecided, since the lowest states are too close to rank with confidence."]}, "run_times": {"relaxation_and_ground_state": ["The learned potential PET-MAD, first guess at the structure, which DFT may not use (10 atoms): 9 s on 4 vCPUs (AMD EPYC).", "Our DFT code, r²SCAN single point, 5 runs (10 atoms): from 17 s (256 k-points, light settings) to 54 s (432 k-points, spin-polarised) on 4 vCPUs (AMD EPYC), summing to 2.5 min.", "Our DFT code, r²SCAN single point, 7 runs (spin-polarised): from 25 s (20 atoms, 128 k-points, light settings) to 63 s (40 atoms, 64 k-points, light settings) on 16 vCPUs (AMD EPYC), summing to 4.9 min.", "Our DFT code, r²SCAN relaxation, 3 runs (spin-polarised): from 24 s (10 atoms, 196 k-points, 6 steps) to 1.8 min (20 atoms, 256 k-points, 5 steps) on 16 vCPUs (AMD EPYC), summing to 2.8 min.", "Our DFT code, r²SCAN single point, 2 runs (20 atoms, 128 k-points, spin-polarised, light settings): 1.9 to 2.1 min each on 16 vCPUs (AMD EPYC).", "Our DFT code, r²SCAN single point with band energies (20 atoms, 256 k-points, bands at 70 k-points, spin-polarised): 72 s on 16 vCPUs (AMD EPYC).", "Our DFT code, r²SCAN single point with density of states (20 atoms, 50 k-points, 400-point k-mesh for the density of states, spin-polarised): 52 s on 16 vCPUs (AMD EPYC).", "Our DFT code, r²SCAN+SOC single point with density of states (20 atoms, 50 k-points, 400-point k-mesh for the density of states): 81 s on 16 vCPUs (AMD EPYC).", "Together these used 4.2 vCPU-hours."]}}